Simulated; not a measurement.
{"formula": "Rb2CrSe2", "space_group": "Ibam", "property": "effective masses", "method": {"name": "r²SCAN+rVV10 without spin–orbit coupling or phonons, as the bare bands' conductivity masses, averaged over each edge's carriers at 300 K", "program": "The DFT code and BoltzTraP2 26.3.1"}, "notes": ["A carrier's mass is the harmonic mean over directions.", "The distance to the next band is the least at one k-point, among the states within 0.1 eV of the edge.", "The moments are held in their order, which a real crystal may have lost at 300 K. Another order, even of nearly the same energy, can halve or double a heavy mass.", "Values are capped at 50 mₑ. A heavier mass is only rough, and the interpolation's noise can make it far too light.", "Coordinates of k are in the reciprocal axes of the conventional cell.", "The remaining notes are on the crystal's structure and ground state.", "Without a U, the gap in r²SCAN+rVV10 of a compound with moments on an open d shell can be several times too narrow.", "r²SCAN+rVV10 can choose the wrong magnetic order, or give one to a crystal that really has none."], "caution": "Some of these results are doubtful; see the notes after them.", "values": {"electron_mass_mₑ": 9.9, "electron_masses_by_direction_mₑ": {"along c": 4.4, "along a": 16, "along b": "over 50"}, "electron_density_of_states_mass_mₑ": 11, "effective_density_of_conduction_states_at_300_K_per_cm3": 9.1e+20, "conduction_bottom_at": "near k = (0.52, 0, 0)", "distance_to_the_next_conduction_band_of_its_spin_eV": 0.83, "hole_mass_mₑ": 8.9, "hole_masses_by_direction_mₑ": {"along c": 4.5, "along a": 10, "along b": "over 50"}, "hole_density_of_states_mass_mₑ": 10, "effective_density_of_valence_states_at_300_K_per_cm3": 8.1e+20, "valence_top_at": "zone-boundary point k = (0, 0.5, 0.5)", "distance_to_the_next_valence_band_of_its_spin_eV": 0.02}, "structure": {"cell": {"a": 6.938, "b": 14.091, "c": 6.567}, "sites": [["Rb", "8j", 0.1594, 0.3539, 0], ["Cr", "4a", 0, 0, 0.25], ["Se", "8j", 0.1621, 0.1101, 0]], "relaxed_in": "r²SCAN+rVV10", "starting_structure": "a calculated one from the Alexandria database"}, "ground_state": {"method": "r²SCAN+rVV10", "program": "dft", "energy_above_hull_meV_per_atom": 35, "magnetic_order": "antiferromagnetic"}, "notes_on_the_results": {"notes": ["Electrons, whose edge lies at a point near k = (0.52, 0, 0): 4.36 mₑ along c, 16.0 along a and 85 along b, with a harmonic mean of 9.89. Their density-of-states mass, with all bands and valleys, is 11.0 mₑ. At the edge's own wavevector, the next band of its spin lies 1.94 eV higher. Among the states within 0.1 eV of the edge, that vertical distance falls to about 0.83 eV.", "Holes, whose edge lies at the zone-boundary point k = (0, 0.5, 0.5): 4.45 mₑ along c, 10.3 along a and 66 along b, with a harmonic mean of 8.91. Their density-of-states mass, with all bands and valleys, is 10.2 mₑ. At the edge's own wavevector, the next band of its spin lies 0.23 eV lower. Among the states within 0.1 eV of the edge, that vertical distance falls to about 0.02 eV.", "HSE06 puts the conduction bottom near k = (0, 0, 0.5), so the electrons' masses may differ from these.", "HSE06 puts the valence top near k = (0, 0, 0.5), so the holes' masses may differ from these.", "The gap of these bands, 0.76 eV, is well under HSE06's, 2.19, but HSE06 can overstate the gaps of such compounds, so either may be the nearer.", "The remaining notes are on the crystal's structure and ground state.", "The crystal lies 35 meV per atom above another structure of this formula, one from our own calculations in space group Immm."], "on_the_method": {"known_error": "We have no test on magnets or on bands as narrow as its electrons' and holes', whose masses depend strongly on the functional, and whose real carriers often hop as small polarons."}}, "run_times": {"this_property": ["r²SCAN+rVV10 single point with band energies, 5 runs (10 atoms, 128 k-points, spin-polarised): from 20 s (bands at 40 k-points) to 1.9 min (bands at 320 k-points) on 16 vCPUs (Intel Xeon), summing to 5.6 min.", "BoltzTraP2, band interpolation and Boltzmann transport (10 atoms, 8 bands, 278 irreducible k-points): 4 s on 4 vCPUs (AMD EPYC).", "Together these used 89 vCPU-minutes."]}}